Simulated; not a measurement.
{"formula": "C16H17NSi", "space_group": "P2_1/m", "property": "electric field gradients and quadrupole couplings", "method": {"name": "r²SCAN+rVV10", "program": "dft", "known_error": "In our tests on 74 crystals, 83 quadrupole couplings of various elements lay typically 10% from the measured ones, and within 25% four times in five, though small ones can be far off."}, "notes": ["The gradients are for atoms at rest. Vzz is the tensor's principal value of largest size. A coupling is the size of eQVzz/h, for the isotope's tabulated quadrupole moment Q (Stone, IAEA, INDC(NDS)-0833, 2021). A site's number counts its element's sites in the structure's order.", "Our tests had no ²H, and no ¹⁴N in a molecule. Where water or a CH₃, NH₃ or NH₄ group turns, a measured coupling is an average, and can be far smaller.", "The remaining notes are on the crystal's structure and ground state.", "In a crystal of molecules, the gap in r²SCAN+rVV10 was typically 35 to 45% narrower than by G₀W₀ in our tests."], "caution": "Some of these results are doubtful; see the notes after them.", "values": {"sites": {"N": {"Vzz_1e21_V_per_m2": -9.15, "asymmetry": 0.25, "Vzz_axis": "at 58° to its shortest bond (to C)", "isotope": "14N", "quadrupole_coupling_size_MHz": 4.52, "highest_NQR_line_MHz": 3.67}, "H1": {"Vzz_1e21_V_per_m2": 2.9, "asymmetry": 0.07, "isotope": "2H", "quadrupole_coupling_size_MHz": 0.201, "highest_NQR_line_MHz": 0.154}, "H2": {"Vzz_1e21_V_per_m2": 2.87, "asymmetry": 0.06, "isotope": "2H", "quadrupole_coupling_size_MHz": 0.198, "highest_NQR_line_MHz": 0.151}, "H3": {"Vzz_1e21_V_per_m2": 2.89, "asymmetry": 0.06, "isotope": "2H", "quadrupole_coupling_size_MHz": 0.2, "highest_NQR_line_MHz": 0.153}, "H4": {"Vzz_1e21_V_per_m2": 2.8, "asymmetry": 0.07, "isotope": "2H", "quadrupole_coupling_size_MHz": 0.194, "highest_NQR_line_MHz": 0.149}, "H5": {"Vzz_1e21_V_per_m2": 2.85, "asymmetry": 0.02, "isotope": "2H", "quadrupole_coupling_size_MHz": 0.197, "highest_NQR_line_MHz": 0.149}, "H6": {"Vzz_1e21_V_per_m2": 2.88, "asymmetry": 0.07, "isotope": "2H", "quadrupole_coupling_size_MHz": 0.199, "highest_NQR_line_MHz": 0.153}, "H7": {"Vzz_1e21_V_per_m2": 2.91, "asymmetry": 0.07, "isotope": "2H", "quadrupole_coupling_size_MHz": 0.201, "highest_NQR_line_MHz": 0.154}, "H8": {"Vzz_1e21_V_per_m2": 2.87, "asymmetry": 0.06, "isotope": "2H", "quadrupole_coupling_size_MHz": 0.199, "highest_NQR_line_MHz": 0.152}, "H9": {"Vzz_1e21_V_per_m2": 2.92, "asymmetry": 0.07, "isotope": "2H", "quadrupole_coupling_size_MHz": 0.202, "highest_NQR_line_MHz": 0.155}, "H10": {"Vzz_1e21_V_per_m2": 2.83, "asymmetry": 0.04, "isotope": "2H", "quadrupole_coupling_size_MHz": 0.196, "highest_NQR_line_MHz": 0.149}, "H11": {"Vzz_1e21_V_per_m2": 2.94, "asymmetry": 0.03, "isotope": "2H", "quadrupole_coupling_size_MHz": 0.203, "highest_NQR_line_MHz": 0.154}, "H12": {"Vzz_1e21_V_per_m2": 2.91, "asymmetry": 0.02, "isotope": "2H", "quadrupole_coupling_size_MHz": 0.201, "highest_NQR_line_MHz": 0.152}, "H13": {"Vzz_1e21_V_per_m2": 2.85, "asymmetry": 0.02, "isotope": "2H", "quadrupole_coupling_size_MHz": 0.197, "highest_NQR_line_MHz": 0.149}, "Si": {"Vzz_1e21_V_per_m2": -1.43, "asymmetry": 0.95}, "C1": {"Vzz_1e21_V_per_m2": 3.2, "asymmetry": 0.11}, "C2": {"Vzz_1e21_V_per_m2": 2.67, "asymmetry": 0.11}, "C3": {"Vzz_1e21_V_per_m2": 2.83, "asymmetry": 0.07}, "C4": {"Vzz_1e21_V_per_m2": 3.48, "asymmetry": 0.45}, "C5": {"Vzz_1e21_V_per_m2": 2.52, "asymmetry": 0.67}, "C6": {"Vzz_1e21_V_per_m2": 3.4, "asymmetry": 0.25}, "C7": {"Vzz_1e21_V_per_m2": 2.96, "asymmetry": 0.1}, "C8": {"Vzz_1e21_V_per_m2": 2.83, "asymmetry": 0.48}, "C9": {"Vzz_1e21_V_per_m2": -1.46, "asymmetry": 0.27}, "C10": {"Vzz_1e21_V_per_m2": 2.86, "asymmetry": 0.31}, "C11": {"Vzz_1e21_V_per_m2": 2.78, "asymmetry": 0.42}, "C12": {"Vzz_1e21_V_per_m2": 3.02, "asymmetry": 0.21}, "C13": {"Vzz_1e21_V_per_m2": 2.88, "asymmetry": 0.13}, "C14": {"Vzz_1e21_V_per_m2": 2.62, "asymmetry": 0.44}, "C15": {"Vzz_1e21_V_per_m2": -1.03, "asymmetry": 0.16}}}, "structure": {"cell": {"a": 9.048, "b": 6.9, "c": 10.465, "beta": 96.29}, "sites": [["N", "2e", 0.2523, 0.25, 0.4189], ["H", "2e", 0.0448, 0.25, 0.9719], ["H", "2e", 0.0725, 0.25, 0.738], ["H", "2e", 0.3486, 0.25, 0.7381], ["H", "2e", 0.4548, 0.25, 0.5289], ["H", "2e", 0.4442, 0.25, 0.9885], ["H", "2e", 0.653, 0.25, 0.1662], ["H", "2e", 0.6717, 0.25, 0.3987], ["H", "2e", 0.7733, 0.25, 0.9643], ["H", "2e", 0.8215, 0.25, 0.6101], ["H", "4f", 0.2783, 0.1214, 0.9443], ["H", "4f", 0.311, 0.582, 0.2643], ["H", "4f", 0.4731, 0.0468, 0.317], ["H", "4f", 0.4493, 0.5499, 0.1595], ["Si", "2e", 0.2973, 0.25, 0.1718], ["C", "2e", -0.004, 0.25, 0.0619], ["C", "2e", 0.0177, 0.25, 0.2924], ["C", "2e", 0.0326, 0.25, 0.531], ["C", "2e", 0.0881, 0.25, 0.1774], ["C", "2e", 0.1036, 0.25, 0.4167], ["C", "2e", 0.1233, 0.25, 0.6487], ["C", "2e", 0.2755, 0.25, 0.6492], ["C", "2e", 0.3348, 0.25, 0.5311], ["C", "2e", 0.3241, 0.25, -0.0048], ["C", "2e", 0.7733, 0.25, 0.1687], ["C", "2e", 0.7922, 0.25, 0.4055], ["C", "2e", 0.8404, 0.25, 0.0569], ["C", "2e", 0.8603, 0.25, 0.2886], ["C", "2e", 0.8744, 0.25, 0.522], ["C", "4f", 0.3921, 0.0203, 0.2337]], "relaxed_in": "r²SCAN+rVV10", "starting_structure": "a measured one from the Crystallography Open Database"}, "ground_state": {"method": "r²SCAN+rVV10", "program": "dft", "energy_above_hull_meV_per_atom": 168, "magnetic_order": "none"}, "notes_on_the_results": {"notes": ["By Löwdin's projections, N's p orbital along the axis of Vzz holds 1.58 electrons, and the two across it 1.16 each on average. These counts move charge from anions to cations, so they compare only between sites with like neighbours, and to about 0.03 electron. In our tests such counts followed large changes of a gradient, but not always those of about 10%.", "Where the asymmetry is near 1, Vzz's sign and axis say little."]}, "run_times": {"this_property": ["r²SCAN+rVV10 single point with electric field gradients (70 atoms, 72 k-points): 18 s on 16 vCPUs (AMD EPYC).", "r²SCAN+rVV10 single point (70 atoms, 72 k-points): 29 s on 16 vCPUs (AMD EPYC).", "Together these used 13 vCPU-minutes."]}}